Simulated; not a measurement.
{"material": "Ni(111) on K-ended KMgF₃(001) (cubic perovskite structure)", "family": "metal films on oxides and halides", "design": {"metal": "Ni(111)", "substrate": "KMgF3(001):K"}, "interface": "Ni(111) on K-ended KMgF₃(001) (cubic perovskite structure)", "metal_structure": "fcc", "model": "A clean film on a clean face, at 0 K. It is strained to a common cell with at least six of its atoms to a layer, and never to a smaller one or a multiple of that, even where the two lattices match, so it usually meets the face at many different sites. The work of adhesion is the work to part them, or twice the metal's surface energy if that is less. The contact angle follows from it by the Young–Dupré equation.", "method": "r²SCAN+rVV10 with PAW at 450 eV, in the DFT code. The learned potential PET-MAD searched for the face's reconstruction and the film's placing, and DFT relaxed the lowest that it found, with the ceramic's lower half held and the film's outer layers rigid. There is no dipole correction. Each material's crystal and surface energy, and an insulator's band edges, were calculated once beforehand, and aren't among this design's timed runs.", "check_against_measurements": {"summary": "The work of adhesion was compared with published wetting, mostly read at second hand (Harding 1970, Ogino 1973, Li 1992, Gladkikh 2015, and others). Nearly all is of liquid drops, whose works were divided by 0.78, the median ratio of the liquids' measured tensions to the calculated surface energies. On 46 pairs, changes were 0.73 J/m² off, against 0.84 for predicting none, but changes of substrate alone were no better than predicting none, and Fe, Co and Ni on silica came out about 1 J/m² too low. So the least change is supported only for a change of metal. A single contact angle, fitted to all pairs, does better, at 0.60. Pairs that reacted in the laboratory were left out, though some are allowed here, such as Ti on MgO. The angle was not scored, and the height and the barrier are unchecked. Three pairs that were found later, on Y₂O₃ and BaTiO₃, were missed by 0.4 to 0.6 J/m², and leave those figures nearly as they are. Only 16 of the listed crystals were compared, so the rest are unchecked, as are films of Sb, Bi and compounds.", "properties": {"work of adhesion": {"bar": "missed, with an error in a change of 0.73 J/m² where at most 0.45 was allowed, and 73% of signs right where 80% were needed", "least_change_taken_as_resolved": "0.8 J/m²"}}, "failed": {"a work of adhesion's change between two substrates": "an error in a change of 0.68 J/m², against a bar of 0.45 and 0.60 for predicting no change"}}, "warnings": ["This face's ending names its highest atoms, or an ionic crystal's highest cation, which needn't make up its whole outer plane.", "The pair was screened for reactions by a potential with no spin, which can miss this metal's."], "work_of_adhesion_J_per_m2": 0.34, "work_to_part_J_per_m2": 0.34, "work_to_part_before_sides_relax_J_per_m2": 0.35, "work_to_part_by_PET_MAD_J_per_m2": 0.14, "given_back_as_sides_relax_J_per_m2": {"film": 0.01, "ceramic": 0.01}, "contact_angle_degrees": 150, "metal_surface_energy_J_per_m2": 2.47, "ceramic_surface_energy_mean_of_both_faces_J_per_m2": 0.71, "in_the_top_angstrom_of_a_cell_of_the_bare_face": "1 F and 1 K", "area_angstrom2": 78.5, "film_principal_strains": [0.0223, -0.0162], "angle_as_laid_between_film_shortest_in_plane_bond_and_face_shortest_repeat_degrees": 12.5, "k_mesh": [3, 3, 1], "electron_barrier_with_HSE06_edges_eV": 5.43, "ceramic_HSE06_gap_on_its_mesh_eV": 9.72, "barrier_range_over_the_middle_atoms_eV": 0.16, "barrier_definition": "The bulk's HSE06 conduction edge, lined up on the electrostatic potential at the slab's middle atoms, less the slab's r²SCAN+rVV10 Fermi level. The range is the span of those atoms' line-ups. That span is between single sites of a thin, relaxed slab, and isn't the mean's error. In 173 test designs the innermost atoms alone moved the mean by at most about 0.25 eV.", "bulk_HSE06_and_r2SCAN_edges_seconds_on_16_CPUs": 21, "crystals": ["KMgF₃ is indexed in Pm-3m, with a = 3.962 Å, as DFT relaxed it. It started from the Crystallography Open Database's entry 9006966, which PET-MAD relaxed first."], "structure_relaxed_by_PET_MAD": {"cell_angstrom": [[3.962, 7.924, 0.0], [-7.924, 3.962, 0.0], [0.0, 0.0, 30.078]], "elements": ["K", "K", "K", "K", "K", "F", "F", "F", "F", "F", "Mg", "Mg", "Mg", "Mg", "Mg", "F", "F", "F", "F", "F", "F", "F", "F", "F", "F", "K", "K", "K", "K", "K", "F", "F", "F", "F", "F", "Mg", "Mg", "Mg", "Mg", "Mg", "F", "F", "F", "F", "F", "F", "F", "F", "F", "F", "K", "K", "K", "K", "K", "F", "F", "F", "F", "F", "Mg", "Mg", "Mg", "Mg", "Mg", "F", "F", "F", "F", "F", "F", "F", "F", "F", "F", "Ni", "Ni", "Ni", "Ni", "Ni", "Ni", "Ni", "Ni", "Ni", "Ni", "Ni", "Ni", "Ni", "Ni", "Ni", "Ni", "Ni", "Ni", "Ni", "Ni", "Ni", "Ni", "Ni", "Ni", "Ni", "Ni", "Ni", "Ni", "Ni", "Ni", "Ni", "Ni", "Ni", "Ni", "Ni", "Ni", "Ni", "Ni", "Ni", "Ni", "Ni", "Ni", "Ni", "Ni", "Ni", "Ni", "Ni", "Ni", "Ni", "Ni", "Ni", "Ni", "Ni", "Ni", "Ni", "Ni", "Ni", "Ni", "Ni", "Ni"], "positions_angstrom": [[-3.949, 3.968, 15.435], [-3.968, 7.916, 15.434], [-7.919, 3.972, 15.441], [0.003, 3.96, 15.426], [0.003, 7.911, 15.443], [-1.972, 1.979, 15.497], [-1.97, 5.934, 15.487], [-1.976, 9.906, 15.523], [-5.947, 5.956, 15.489], [1.98, 5.947, 15.5], [-1.98, 1.98, 13.526], [-1.977, 5.944, 13.521], [-1.978, 9.906, 13.541], [-5.941, 5.944, 13.522], [1.985, 5.946, 13.527], [-3.961, 1.98, 13.497], [-3.96, 5.944, 13.485], [-3.958, 9.907, 13.498], [0.002, 1.98, 13.48], [0.004, 5.944, 13.48], [-1.98, 3.96, 13.482], [-1.979, 7.926, 13.496], [-5.94, 3.961, 13.498], [1.984, 3.964, 13.482], [1.984, 7.924, 13.488], [-3.962, 3.958, 11.533], [-3.958, 7.925, 11.533], [0.003, -0.003, 11.532], [0.002, 3.961, 11.531], [0.002, 7.925, 11.532], [-1.984, 1.98, 11.512], [-1.982, 5.946, 11.512], [-1.98, 9.906, 11.517], [-5.942, 5.94, 11.512], [1.986, 5.946, 11.512], [-1.981, 1.981, 9.528], [-1.981, 5.943, 9.528], [-1.981, 9.905, 9.528], [-5.943, 5.943, 9.528], [1.981, 5.943, 9.528], [-3.962, 1.981, 9.528], [-3.962, 5.943, 9.528], [-3.962, 9.905, 9.528], [0.0, 1.981, 9.528], [0.0, 5.943, 9.528], [-1.981, 3.962, 9.528], [-1.981, 7.924, 9.528], [-5.943, 3.962, 9.528], [1.981, 3.962, 9.528], [1.981, 7.924, 9.528], [-3.962, 3.962, 7.5], [-3.962, 7.924, 7.5], [-7.924, 3.962, 7.5], [0.0, 3.962, 7.5], [0.0, 7.924, 7.5], [-1.981, 1.981, 7.549], [-1.981, 5.943, 7.549], [-1.981, 9.905, 7.549], [-5.943, 5.943, 7.549], [1.981, 5.943, 7.549], [-1.981, 1.981, 5.614], [-1.981, 5.943, 5.614], [-1.981, 9.905, 5.614], [-5.943, 5.943, 5.614], [1.981, 5.943, 5.614], [-3.962, 1.981, 5.5], [-3.962, 5.943, 5.5], [-3.962, 9.905, 5.5], [0.0, 1.981, 5.5], [0.0, 5.943, 5.5], [-1.981, 3.962, 5.5], [-1.981, 7.924, 5.5], [-5.943, 3.962, 5.5], [-5.943, 7.924, 5.5], [1.981, 7.924, 5.5], [-5.627, 13.067, 18.619], [-6.154, 10.686, 18.615], [-2.718, 16.237, 18.652], [-3.251, 13.862, 18.63], [-7.473, 14.651, 18.65], [-8.002, 12.278, 18.676], [-8.532, 9.898, 18.632], [-5.101, 15.446, 18.654], [-9.327, 16.239, 18.65], [-9.852, 13.86, 18.577], [-10.378, 11.483, 18.648], [-6.948, 17.033, 18.645], [-3.773, 11.484, 18.675], [-12.229, 13.07, 18.652], [-8.796, 18.614, 18.644], [-4.642, 14.066, 20.6], [-5.179, 11.691, 20.6], [-5.698, 9.317, 20.608], [-2.268, 14.862, 20.608], [-6.495, 15.655, 20.61], [-7.015, 13.279, 20.612], [-7.546, 10.895, 20.602], [-4.116, 16.447, 20.606], [-8.34, 17.237, 20.608], [-8.875, 14.856, 20.592], [-9.402, 12.489, 20.604], [-5.961, 18.032, 20.608], [-10.718, 16.45, 20.614], [-11.238, 14.067, 20.602], [-11.777, 11.69, 20.605], [-3.661, 15.082, 22.577], [-4.19, 12.704, 22.577], [-4.718, 10.327, 22.577], [-5.246, 7.95, 22.577], [-5.51, 16.667, 22.577], [-6.039, 14.289, 22.577], [-6.567, 11.912, 22.577], [-7.095, 9.535, 22.577], [-7.359, 18.252, 22.577], [-7.888, 15.874, 22.577], [-8.416, 13.497, 22.577], [-8.944, 11.12, 22.577], [-9.736, 17.459, 22.577], [-10.265, 15.082, 22.577], [-10.793, 12.704, 22.577], [-5.598, 12.969, 24.578], [-6.127, 10.591, 24.578], [-2.693, 16.138, 24.578], [-3.221, 13.761, 24.578], [-7.447, 14.554, 24.578], [-7.976, 12.176, 24.578], [-8.504, 9.799, 24.578], [-5.07, 15.346, 24.578], [-9.296, 16.138, 24.578], [-9.825, 13.761, 24.578], [-10.353, 11.384, 24.578], [-6.919, 16.931, 24.578], [-3.749, 11.384, 24.578], [-12.202, 12.969, 24.578], [-8.768, 18.516, 24.578]]}, "structure_relaxed_by_DFT": {"cell_angstrom": [[3.962, 7.924, 0.0], [-7.924, 3.962, 0.0], [0.0, 0.0, 30.078]], "elements": ["K", "K", "K", "K", "K", "F", "F", "F", "F", "F", "Mg", "Mg", "Mg", "Mg", "Mg", "F", "F", "F", "F", "F", "F", "F", "F", "F", "F", "K", "K", "K", "K", "K", "F", "F", "F", "F", "F", "Mg", "Mg", "Mg", "Mg", "Mg", "F", "F", "F", "F", "F", "F", "F", "F", "F", "F", "K", "K", "K", "K", "K", "F", "F", "F", "F", "F", "Mg", "Mg", "Mg", "Mg", "Mg", "F", "F", "F", "F", "F", "F", "F", "F", "F", "F", "Ni", "Ni", "Ni", "Ni", "Ni", "Ni", "Ni", "Ni", "Ni", "Ni", "Ni", "Ni", "Ni", "Ni", "Ni", "Ni", "Ni", "Ni", "Ni", "Ni", "Ni", "Ni", "Ni", "Ni", "Ni", "Ni", "Ni", "Ni", "Ni", "Ni", "Ni", "Ni", "Ni", "Ni", "Ni", "Ni", "Ni", "Ni", "Ni", "Ni", "Ni", "Ni", "Ni", "Ni", "Ni", "Ni", "Ni", "Ni", "Ni", "Ni", "Ni", "Ni", "Ni", "Ni", "Ni", "Ni", "Ni", "Ni", "Ni", "Ni"], "positions_angstrom": [[-3.958, 3.961, 15.389], [-3.964, 7.918, 15.391], [-7.924, 3.961, 15.394], [-0.001, 3.96, 15.387], [0.002, 7.921, 15.394], [-1.972, 1.964, 15.514], [-1.981, 5.939, 15.509], [-1.978, 9.901, 15.538], [-5.946, 5.942, 15.509], [1.973, 5.957, 15.519], [-1.98, 1.977, 13.524], [-1.981, 5.942, 13.523], [-1.98, 9.903, 13.534], [-5.944, 5.942, 13.523], [1.981, 5.944, 13.527], [-3.963, 1.979, 13.51], [-3.962, 5.942, 13.498], [-3.961, 9.904, 13.513], [0.001, 1.98, 13.496], [0.0, 5.942, 13.499], [-1.981, 3.959, 13.502], [-1.982, 7.924, 13.507], [-5.942, 3.958, 13.508], [1.982, 3.963, 13.504], [1.982, 7.922, 13.495], [-3.962, 3.96, 11.502], [-3.962, 7.925, 11.503], [0.001, -0.002, 11.503], [0.0, 3.962, 11.502], [-0.0, 7.924, 11.503], [-1.984, 1.981, 11.522], [-1.981, 5.944, 11.522], [-1.981, 9.905, 11.527], [-5.942, 5.942, 11.522], [1.984, 5.942, 11.523], [-1.981, 1.981, 9.528], [-1.981, 5.943, 9.528], [-1.981, 9.905, 9.528], [-5.943, 5.943, 9.528], [1.981, 5.943, 9.528], [-3.962, 1.981, 9.528], [-3.962, 5.943, 9.528], [-3.962, 9.905, 9.528], [0.0, 1.981, 9.528], [0.0, 5.943, 9.528], [-1.981, 3.962, 9.528], [-1.981, 7.924, 9.528], [-5.943, 3.962, 9.528], [1.981, 3.962, 9.528], [1.981, 7.924, 9.528], [-3.962, 3.962, 7.5], [-3.962, 7.924, 7.5], [-7.924, 3.962, 7.5], [0.0, 3.962, 7.5], [0.0, 7.924, 7.5], [-1.981, 1.981, 7.549], [-1.981, 5.943, 7.549], [-1.981, 9.905, 7.549], [-5.943, 5.943, 7.549], [1.981, 5.943, 7.549], [-1.981, 1.981, 5.614], [-1.981, 5.943, 5.614], [-1.981, 9.905, 5.614], [-5.943, 5.943, 5.614], [1.981, 5.943, 5.614], [-3.962, 1.981, 5.5], [-3.962, 5.943, 5.5], [-3.962, 9.905, 5.5], [0.0, 1.981, 5.5], [0.0, 5.943, 5.5], [-1.981, 3.962, 5.5], [-1.981, 7.924, 5.5], [-5.943, 3.962, 5.5], [-5.943, 7.924, 5.5], [1.981, 7.924, 5.5], [-5.619, 13.039, 18.563], [-6.143, 10.65, 18.556], [-2.71, 16.204, 18.614], [-3.234, 13.826, 18.59], [-7.462, 14.618, 18.608], [-7.992, 12.242, 18.629], [-8.526, 9.862, 18.594], [-5.091, 15.411, 18.613], [-9.317, 16.206, 18.605], [-9.843, 13.825, 18.521], [-10.371, 11.445, 18.602], [-6.933, 16.998, 18.598], [-3.766, 11.45, 18.628], [-12.221, 13.034, 18.613], [-8.79, 18.578, 18.599], [-4.64, 14.065, 20.573], [-5.176, 11.691, 20.565], [-5.698, 9.317, 20.583], [-2.264, 14.86, 20.583], [-6.492, 15.654, 20.584], [-7.014, 13.277, 20.584], [-7.542, 10.898, 20.572], [-4.113, 16.448, 20.58], [-8.337, 17.238, 20.579], [-8.871, 14.856, 20.564], [-9.399, 12.488, 20.571], [-5.961, 18.031, 20.586], [-10.716, 16.447, 20.586], [-11.237, 14.068, 20.575], [-11.773, 11.692, 20.576], [-3.664, 15.102, 22.568], [-4.192, 12.724, 22.568], [-4.721, 10.347, 22.568], [-5.249, 7.97, 22.568], [-5.513, 16.686, 22.568], [-6.042, 14.309, 22.568], [-6.57, 11.932, 22.568], [-7.098, 9.555, 22.568], [-7.362, 18.271, 22.568], [-7.89, 15.894, 22.568], [-8.419, 13.517, 22.568], [-8.947, 11.14, 22.568], [-9.739, 17.479, 22.568], [-10.268, 15.102, 22.568], [-10.796, 12.724, 22.568], [-5.601, 12.988, 24.569], [-6.13, 10.611, 24.569], [-2.696, 16.158, 24.569], [-3.224, 13.781, 24.569], [-7.45, 14.573, 24.569], [-7.978, 12.196, 24.569], [-8.507, 9.819, 24.569], [-5.073, 15.366, 24.569], [-9.299, 16.158, 24.569], [-9.828, 13.781, 24.569], [-10.356, 11.404, 24.569], [-6.922, 16.951, 24.569], [-3.752, 11.404, 24.569], [-12.205, 12.988, 24.569], [-8.771, 18.536, 24.569]]}, "run_times": ["search of a film's placings with PET-MAD (135 atoms): 114 s on 16 vCPUs (AMD EPYC).", "r²SCAN+rVV10 relaxation of a slab (135 atoms): 272 s on 60 vCPUs (AMD EPYC).", "r²SCAN+rVV10 relaxation of a slab, 4 runs (60 to 75 atoms): 33 to 462 s each on 16 vCPUs (AMD EPYC, Intel Xeon).", "r²SCAN+rVV10 levels of a slab (135 atoms): 126 s on 60 vCPUs (AMD EPYC)."]}